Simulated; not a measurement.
{"stack": "amorphous Al₂O₃ between W(110) electrodes with 6.2 more O per nm²", "model": "The clean cell has 259 atoms and an area of 114 Å², with sides of 10.4 and 11.0 Å. It repeats the electrode and the oxide with no vacuum, so it's a shorted capacitor with two interfaces, whose outer planes of metal are 19.1 Å apart. The electrode is 5 atomic planes of bcc W(110). It has r²SCAN's lattice. The oxide has 7 O atoms beyond its formula for each interface. So thin a glass lies partly in layers along the electrodes. The learned potential PET-MAD melted the oxide and cooled it over 19 ps to its bulk's density, with springs that kept the electrode whole and the layers from mixing. r²SCAN took the lowest of 3 such stacks, tried 14 local disturbances on it (none of the last round lowered it by over 0.06 eV), and relaxed its atoms and period. It is one model, and a real interface has many structures. A barrier comes from a straight line through the oxide's inner potentials, extended towards the metal, though in a glass they can bend. ", "method": "Plane-wave PAW DFT, with waves that fade out about a cutoff of 510 eV and end at 561, a shifted 2×2×1 k-mesh and 0.2 eV of Gaussian smearing, extrapolated to none. The meta-GGA r²SCAN relaxed all the atoms. The screened hybrid HSE06, the meta-GGA LAK and the GGA PBEsol are single points on its structures. Each functional's last run had a search for lower electronic states, and a free spin unless a note says otherwise. A hybrid gives the oxide the widest gap of these, and is the least suited to the metal. The edges of amorphous Al₂O₃ are the mean highest filled and lowest empty levels of 6 bulk cells of about 110 atoms. They lie in its bands' tails, lack spin–orbit coupling, and in HSE06 scatter by 0.16 and 0.10 eV. Learned potentials quenched those cells, which were picked from more for a low energy and a wide gap, and DFT relaxed them. The edges are lined up by the potential at the oxide's inner atoms, and followed along its slope to 2 Å from the metal's outer plane.", "known_errors": "Against 10 measured barriers for electrons, in stacks with stoichiometric interfaces, HSE06 was 1.34 eV off on average (42% of their size), mostly too low. That failed our check, as it did no better between like cases than predicting no change. Against 8 measured barriers for electrons, in stacks with oxidised interfaces, HSE06 was 0.80 eV off on average (25% of their size), mostly too low. That failed our check, as it did no better between like cases than predicting no change. A defect's shift of the barrier had the measured sign in 9 of 9 cases in HSE06, as a median over sites, though 7 of those medians were under 0.1 eV. No formation energy or size of a shift was checked.", "barriers_from_the_fermi_level_eV": {"interface 1": {"electrons": {"HSE06": 1.41, "LAK": 1.11, "r²SCAN": 1.11, "PBEsol": 0.68}, "holes": {"HSE06": 4.03, "LAK": 3.38, "r²SCAN": 3.26, "PBEsol": 2.94}}, "interface 2": {"electrons": {"HSE06": 1.55, "LAK": 1.25, "r²SCAN": 1.24, "PBEsol": 0.79}, "holes": {"HSE06": 3.89, "LAK": 3.23, "r²SCAN": 3.13, "PBEsol": 2.82}}}, "rise_of_an_electron's_energy_towards_interface_2_eV_per_nm": {"HSE06": {"amorphous Al₂O₃": 0.09}, "LAK": {"amorphous Al₂O₃": 0.1}, "r²SCAN": {"amorphous Al₂O₃": 0.09}, "PBEsol": {"amorphous Al₂O₃": 0.08}}, "bader_electrons_gained_by_the_electrode_per_nm2_of_interface": {"HSE06": -7.72, "LAK": -7.8, "r²SCAN": -7.56, "PBEsol": -7.23}, "states_at_the_fermi_level_per_eV_and_oxide_atom_by_distance_from_interface_1": {"HSE06": {"2 Å": 0.056, "5 Å": 0.002, "7 Å": 0.0, "10 Å": 0.0, "12 Å": 0.0, "14 Å": 0.002, "17 Å": 0.052}, "LAK": {"2 Å": 0.067, "5 Å": 0.003, "7 Å": 0.0, "10 Å": 0.0, "12 Å": 0.0, "14 Å": 0.003, "17 Å": 0.061}, "r²SCAN": {"2 Å": 0.073, "5 Å": 0.003, "7 Å": 0.0, "10 Å": 0.0, "12 Å": 0.0, "14 Å": 0.003, "17 Å": 0.066}, "PBEsol": {"2 Å": 0.085, "5 Å": 0.004, "7 Å": 0.0, "10 Å": 0.0, "12 Å": 0.0, "14 Å": 0.005, "17 Å": 0.077}}, "bonds_from_the_electrode_to_the_oxide_in_r²SCAN": {"interface 1": {"W–Al": {"per_nm2": 1.8, "mean_angstrom": 2.67}, "W–O": {"per_nm2": 28.2, "mean_angstrom": 2.16}}, "interface 2": {"W–O": {"per_nm2": 27.3, "mean_angstrom": 2.18}}}, "structure_in_r²SCAN": {"lattice_angstrom": [[10.39, 0.0, 0.0], [-0.967, 10.935, 0.0], [0.22, -0.49, 27.973]], "atoms_angstrom": ["W 7.17 14.36 -0.13", "W 4.71 15.10 0.09", "W 2.03 15.90 -0.04", "W 7.45 11.79 -0.10", "W 4.76 12.44 -0.01", "W 2.20 13.17 0.13", "W -0.42 13.79 0.06", "W 7.89 8.92 -0.05", "W 5.06 9.61 0.01", "W 2.43 10.27 -0.01", "W -0.31 11.20 -0.00", "W 7.99 6.27 -0.07", "W 5.22 6.96 0.04", "W 2.68 7.65 0.08", "W 0.02 8.35 -0.23", "W 0.18 5.73 0.00", "W 8.47 15.56 2.17", "W 5.83 16.20 2.19", "W 8.71 12.82 2.18", "W 6.09 13.47 2.22", "W 3.40 14.17 2.24", "W 0.74 14.88 2.19", "W 8.97 10.07 2.14", "W 6.30 10.72 2.16", "W 3.66 11.42 2.20", "W 1.01 12.11 2.23", "W 9.22 7.34 2.17", "W 6.56 8.00 2.15", "W 3.89 8.69 2.26", "W 1.24 9.39 2.18", "W 4.13 5.96 2.26", "W 1.47 6.67 2.20", "W 7.26 14.52 4.45", "W 4.63 15.19 4.47", "W 1.96 15.87 4.46", "W 7.53 11.77 4.43", "W 4.85 12.45 4.46", "W 2.20 13.13 4.46", "W -0.46 13.83 4.45", "W 7.75 9.04 4.40", "W 5.09 9.72 4.44", "W 2.43 10.41 4.48", "W -0.22 11.09 4.43", "W 8.00 6.31 4.42", "W 5.35 6.98 4.46", "W 2.67 7.68 4.47", "W 0.01 8.37 4.43", "W 0.25 5.63 4.43", "W 8.48 15.55 6.69", "W 5.83 16.21 6.75", "W 8.72 12.82 6.69", "W 6.09 13.49 6.69", "W 3.40 14.16 6.70", "W 0.72 14.85 6.67", "W 8.97 10.10 6.68", "W 6.31 10.77 6.63", "W 3.66 11.44 6.74", "W 1.00 12.11 6.76", "W 9.21 7.34 6.63", "W 6.53 8.01 6.63", "W 3.86 8.70 6.71", "W 1.24 9.41 6.72", "W 4.12 5.97 6.71", "W 1.47 6.64 6.67", "W 7.27 14.62 9.00", "W 4.65 15.09 8.89", "W 1.87 15.82 8.85", "W 7.49 11.92 8.90", "W 4.78 12.49 8.92", "W 2.19 13.15 8.85", "W -0.47 13.80 9.01", "W 7.81 9.10 8.75", "W 5.27 9.74 8.79", "W 2.40 10.30 9.13", "W -0.22 11.15 9.05", "W 7.99 6.45 8.89", "W 5.34 7.11 8.90", "W 2.57 7.68 8.94", "W -0.06 8.33 8.77", "W 0.15 5.72 8.91", "O 4.26 0.50 26.65", "O -0.11 -3.61 14.52", "O -2.25 7.79 24.35", "O 2.03 1.09 14.88", "O 9.81 -0.29 21.87", "O 4.45 5.25 10.14", "O 5.19 5.61 18.20", "O 5.71 0.50 24.25", "Al 5.75 0.35 14.67", "Al 3.46 -1.42 14.47", "Al 12.60 -1.36 11.93", "O 2.77 3.02 26.56", "Al 1.78 6.69 13.19", "O 2.41 0.72 17.57", "O 10.37 10.86 24.45", "Al 4.92 3.39 14.09", "O 4.11 4.50 15.32", "O 1.78 7.99 21.09", "O 8.62 -0.03 12.20", "O 0.19 -0.41 16.43", "O 13.16 -4.90 10.18", "Al 7.24 3.95 12.41", "O 5.75 0.87 12.92", "Al 3.54 3.24 24.99", "Al 6.12 2.03 16.70", "Al 0.72 7.32 22.38", "O 12.24 -1.70 15.04", "Al 0.51 0.69 17.93", "O 3.32 2.58 19.96", "Al 1.25 -3.26 15.59", "O 12.05 2.76 22.17", "O 2.27 0.17 21.92", "Al 6.64 -1.80 16.54", "Al 7.87 7.15 20.88", "O -3.15 -7.16 16.76", "O 4.26 -0.36 15.63", "O 2.52 -4.42 15.04", "O 3.39 -0.42 12.95", "Al 10.95 12.27 23.40", "Al 4.85 -1.59 18.60", "O -1.15 -2.93 12.21", "Al 3.63 8.42 23.51", "O 9.22 -0.41 18.46", "O 6.48 6.00 20.99", "O 5.36 -3.78 22.25", "Al 3.40 -5.84 15.56", "Al 0.70 -0.13 14.72", "O 7.42 -3.67 14.08", "O 2.18 5.75 26.60", "Al 5.95 10.28 24.83", "Al 7.36 11.58 21.49", "O 3.81 -5.71 17.31", "O 9.01 4.09 21.43", "O 6.17 3.75 22.34", "Al 1.57 2.58 20.41", "Al 6.50 4.48 25.21", "Al 9.74 -1.66 17.34", "O 1.04 9.68 26.63", "O 2.43 -7.26 15.21", "O 0.22 6.42 19.30", "Al 9.76 -1.32 11.93", "Al 1.46 5.25 18.62", "O 7.11 1.71 18.08", "O 8.47 1.64 20.08", "O -0.93 6.81 21.54", "Al 3.53 1.32 18.76", "O 11.54 5.56 22.04", "Al 9.72 3.63 24.93", "O 5.38 4.20 12.53", "Al 10.44 -4.18 12.79", "Al 7.92 3.49 22.56", "O 6.34 -0.72 17.93", "Al 6.92 -0.02 11.92", "O 10.19 3.60 26.68", "O 8.55 -0.51 24.16", "Al 0.88 -0.33 20.84", "O 8.32 2.54 12.71", "Al 8.69 -3.60 15.29", "O -0.47 -7.47 15.52", "O -0.53 1.16 14.19", "Al 6.47 -1.92 21.28", "O 3.50 2.51 13.15", "Al -2.01 2.12 14.50", "O -0.10 8.68 23.20", "Al 11.48 4.36 11.64", "O 6.09 3.61 19.75", "Al 7.83 -4.06 12.22", "O 15.85 -2.92 17.13", "O 4.85 1.91 15.22", "Al 5.89 2.03 23.28", "O 5.92 5.85 24.07", "O 7.17 8.47 21.87", "Al 1.97 -2.87 19.44", "O 7.84 6.95 19.10", "O 4.36 2.32 17.50", "O 8.34 -2.27 16.41", "Al 4.02 0.06 21.44", "Al 2.33 4.38 22.52", "O -0.10 5.34 24.67", "O 3.94 4.54 21.79", "O 7.05 3.85 10.57", "Al 4.07 1.08 12.23", "O 8.04 3.81 24.31", "O 4.93 6.96 12.18", "Al 7.50 4.41 15.72", "Al 9.11 6.11 17.95", "Al 7.65 0.23 18.93", "Al 9.21 6.71 25.38", "O 10.76 -3.16 17.15", "Al 5.97 -2.70 13.66", "O 11.08 -0.63 12.86", "Al 4.75 -4.19 18.13", "Al 3.34 1.11 16.08", "O 3.23 8.03 13.83", "O 6.78 3.64 14.30", "Al -0.61 1.54 12.31", "Al 5.58 -6.67 17.13", "Al 4.84 3.18 20.96", "O 0.12 2.28 17.48", "O 4.01 9.65 22.13", "Al 5.25 -5.60 11.87", "O -1.51 -4.97 16.36", "O 7.15 -0.41 20.60", "Al 0.79 9.26 24.75", "Al 7.47 -3.62 24.91", "O 5.13 4.88 26.54", "O 1.16 -5.83 17.24", "O 2.69 8.89 10.85", "O 2.91 6.06 19.57", "O 1.71 -2.99 12.47", "O -1.72 1.58 26.18", "Al 5.40 5.53 22.39", "Al 9.76 0.57 25.10", "O 8.96 -5.37 12.64", "Al 7.70 2.96 19.22", "Al 1.58 6.03 24.93", "Al 8.48 9.15 23.12", "Al 0.07 3.55 16.40", "Al 5.37 -2.55 10.99", "O 4.21 1.17 10.44", "O 3.13 -3.69 23.73", "O 7.60 1.71 22.69", "O 5.53 -2.68 19.91", "Al 4.32 -3.72 20.81", "O 5.83 11.38 10.25", "O 5.31 9.31 12.22", "Al 4.07 0.31 24.91", "O 3.68 -5.68 12.62", "O -2.18 4.56 18.68", "O 0.92 4.08 19.83", "O 2.42 8.27 18.38", "O -4.05 7.93 26.64", "O 4.84 1.60 21.87", "O 5.29 8.65 24.37", "Al 6.64 5.39 19.27", "O 10.34 9.38 19.62", "O 1.31 -5.39 12.73", "Al 10.21 5.22 20.87", "O 3.09 1.64 24.27", "O 4.18 -0.12 19.61", "Al 1.85 2.52 13.88", "O 7.17 1.15 15.44", "O 0.96 1.09 19.75", "O -0.13 -1.46 10.21", "O 5.28 3.13 24.64", "O 1.04 10.77 10.59", "O 10.09 4.21 10.36", "O 6.76 6.63 10.43", "O 0.80 2.75 12.51", "O 6.34 -1.36 14.83", "O -0.37 1.37 10.45", "O 1.18 14.39 10.29", "O 5.91 10.59 26.61", "O 0.41 7.60 25.57", "O 10.41 2.15 24.21", "O 7.66 5.84 25.86", "O 2.57 4.54 24.25", "O 3.51 -1.27 24.40", "O 8.78 10.20 26.55"]}, "run_times": ["relaxation with r²SCAN (259 atoms): 66 s on 16 vCPUs (AMD EPYC).", "single point with r²SCAN (259 atoms): 381 s on 32 vCPUs (AMD EPYC).", "single point with HSE06 (259 atoms): 115 s on one H200.", "single point with LAK (259 atoms): 511 s on 32 vCPUs (AMD EPYC).", "single point with PBEsol (259 atoms): 203 s on 32 vCPUs (AMD EPYC)."]}